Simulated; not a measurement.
{"formula": "YSc2As3", "space_group": "P-3m1", "property": "plasma frequency and Fermi velocity", "method": {"name": "r²SCAN", "program": "The DFT code and BoltzTraP2 26.3.1", "known_error": "In our tests on 28 metals, its plasma frequencies missed the measured ones by 13% in the median and were mostly too high, most of all in the magnets Fe and FeSn, at 1.7 and 2.6 times the measured."}, "notes": ["BoltzTraP2 interpolated the bands from 204 irreducible k-points. The sums over the Fermi surface are at 300 K, without spin–orbit coupling. The plasma frequency is Drude's, unscreened. All electrons are taken to have one mean free path λ, which isn't calculated. Correlations that make electrons heavier are left out."], "values": {"plasma_frequency_eV": 2.37, "rms_fermi_velocity_1e5_m_per_s": 6.91, "resistivity_times_mean_free_path_1e-16_ohm_m2": 61.4}, "structure": {"cell": {"a": 3.958, "c": 9.682}, "sites": [["Y", "1a", 0, 0, 0], ["Sc", "2d", "1/3", "2/3", 0.3393], ["As", "1b", 0, 0, 0.5], ["As", "2d", "1/3", "2/3", 0.82]], "relaxed_in": "r²SCAN", "starting_structure": "a calculated one from the Open Quantum Materials Database"}, "ground_state": {"method": "r²SCAN", "program": "dft", "energy_above_hull_meV_per_atom": 16, "magnetic_order": "none"}, "notes_on_the_results": {"notes": ["On their own k-mesh, these sums have 0.099 states per eV and atom at the Fermi level.", "The resistivity times λ is 61.4 × 10⁻¹⁶ Ω m² in the ab plane and 61.3 along c, with a harmonic mean of 61.4."]}, "run_times": {"this_property": ["r²SCAN single point with band energies, 2 runs (6 atoms, 400 k-points): 10 s (bands at 69 k-points) and 14 s (bands at 204 k-points) on 4 vCPUs (AMD EPYC).", "r²SCAN single point with band energies (6 atoms, 400 k-points, bands at 320 k-points): 7 s on 16 vCPUs (AMD EPYC).", "BoltzTraP2, band interpolation and Boltzmann transport, 2 runs (6 atoms, 4 bands): 4 s (69 irreducible k-points) and 4 s (204 irreducible k-points) on 4 vCPUs (AMD EPYC).", "Together these used 4.0 vCPU-minutes."]}}